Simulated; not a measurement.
{"material": "Pb(111) on C-ended WC(0001) (tungsten carbide structure)", "family": "metal films on conducting carbides and nitrides", "design": {"metal": "Pb(111)", "substrate": "WC(0001):C"}, "interface": "Pb(111) on C-ended WC(0001) (tungsten carbide structure)", "metal_structure": "fcc", "model": "A clean film on a clean face, at 0 K. It is strained to a common cell with at least six of its atoms to a layer, and never to a smaller one or a multiple of that, even where the two lattices match, so it usually meets the face at many different sites. The work of adhesion is the work to part them, or twice the metal's surface energy if that is less. The contact angle follows from it by the Young–Dupré equation.", "method": "r²SCAN+rVV10 with PAW at 450 eV, in the DFT code. The learned potential PET-MAD searched for the face's reconstruction and the film's placing, and DFT relaxed the lowest that it found, with the ceramic's lower half held and the film's outer layers rigid. There is no dipole correction. Each material's crystal and surface energy, and an insulator's band edges, were calculated once beforehand, and aren't among this design's timed runs.", "check_against_measurements": {"summary": "The work of adhesion was compared with published wetting, mostly read at second hand (Samsonov 1980, Xiao 1996, Nicholas 1998, Frage 2002, and others). Nearly all is of liquid drops, whose works were divided by 0.78, the median ratio of the liquids' measured tensions to the calculated surface energies. Only six pairs on these crystals were scored, too few for a verdict. Changes between Ag, Cu, Co and Ni on TiN were 0.89 J/m² off, against 1.68 for predicting none. The one change of substrate was 2.7 J/m² off, against a single doubtful angle for Co on ZrN, so the least change is supported only for a change of metal. On TiN and TiC, Ag, Cu, Co and Sn came out 0.5 to 1.2 J/m² too high. Pairs that reacted in the laboratory or were disputed were left out, though some are allowed here, such as Co on TiC. The angle was not scored, and the height is unchecked. Those six are all on the rock salt structure. Two that were found later, Cu on Mo₂C and Ag on Ti₂SnC, were missed by 0.1 and 0.2 J/m². The second was calculated to wet fully, so its value is just twice silver's surface energy. The other structures are unchecked, as are films of Sb, Bi and compounds.", "properties": {"work of adhesion": {"bar": "missed, with an error in a change of 1.30 J/m² where at most 0.45 was allowed, on 4 independent changes where 8 were needed", "least_change_taken_as_resolved": "1.5 J/m²"}}}, "work_of_adhesion_J_per_m2": 0.93, "work_to_part_J_per_m2": 2.21, "work_to_part_before_sides_relax_J_per_m2": 2.91, "work_to_part_by_PET_MAD_J_per_m2": 2.57, "given_back_as_sides_relax_J_per_m2": {"film": 0.34, "ceramic": 0.35}, "contact_angle_degrees": 0, "metal_surface_energy_J_per_m2": 0.47, "ceramic_surface_energy_mean_of_both_faces_J_per_m2": 5.39, "first_layer_above_highest_ceramic_atom_angstrom": 1.87, "first_layer_to_nearest_ceramic_atom": {"Pb–W": {"least_angstrom": 3.05, "mean_angstrom": 3.23, "film_atoms": 9, "film_atoms_near_the_least": 8, "near_means_within_angstrom": 0.35}, "Pb–C": {"least_angstrom": 2.25, "mean_angstrom": 2.32, "film_atoms": 9, "film_atoms_near_the_least": 9, "near_means_within_angstrom": 0.35}}, "in_the_top_angstrom_of_a_cell_of_the_bare_face": "1 C", "area_angstrom2": 95.1, "film_principal_strains": [-0.0027, -0.0027], "angle_as_laid_between_film_shortest_in_plane_bond_and_face_shortest_repeat_degrees": 13.9, "k_mesh": [3, 3, 1], "structure_relaxed_by_PET_MAD": {"cell_angstrom": [[-7.267, -7.552, 0.0], [2.907, -10.069, 0.0], [0.0, 0.0, 28.809]], "elements": ["W", "W", "W", "W", "W", "W", "W", "W", "W", "W", "W", "W", "W", "C", "C", "C", "C", "C", "C", "C", "C", "C", "C", "C", "C", "C", "W", "W", "W", "W", "W", "W", "W", "W", "W", "W", "W", "W", "W", "C", "C", "C", "C", "C", "C", "C", "C", "C", "C", "C", "C", "C", "W", "W", "W", "W", "W", "W", "W", "W", "W", "W", "W", "W", "W", "C", "C", "C", "C", "C", "C", "C", "C", "C", "C", "C", "C", "C", "Pb", "Pb", "Pb", "Pb", "Pb", "Pb", "Pb", "Pb", "Pb", "Pb", "Pb", "Pb", "Pb", "Pb", "Pb", "Pb", "Pb", "Pb", "Pb", "Pb", "Pb", "Pb", "Pb", "Pb", "Pb", "Pb", "Pb", "Pb", "Pb", "Pb", "Pb", "Pb", "Pb", "Pb", "Pb", "Pb"], "positions_angstrom": [[-2.907, -15.104, 5.5], [-4.36, -12.587, 5.5], [-5.814, -10.07, 5.5], [-1.454, -12.587, 5.5], [-2.907, -10.07, 5.5], [-4.36, -7.552, 5.5], [-0.0, -10.07, 5.5], [-1.454, -7.552, 5.5], [-2.907, -5.035, 5.5], [1.453, -7.552, 5.5], [-0.0, -5.035, 5.5], [-1.454, -2.518, 5.5], [-0.0, -0.0, 5.5], [-2.907, -13.426, 6.859], [-4.36, -10.908, 6.859], [-5.814, -8.391, 6.859], [-1.454, -10.908, 6.859], [-2.907, -8.391, 6.859], [-4.36, -5.874, 6.859], [-0.0, -8.391, 6.859], [-1.454, -5.874, 6.859], [-2.907, -3.357, 6.859], [1.453, -5.874, 6.859], [-0.0, -3.357, 6.859], [1.453, -10.908, 6.859], [-4.36, -15.943, 6.859], [-2.907, -15.104, 8.296], [-4.36, -12.586, 8.296], [-5.813, -10.069, 8.296], [-1.453, -12.586, 8.296], [-2.907, -10.069, 8.296], [-4.36, -7.552, 8.296], [0.0, -10.069, 8.296], [-1.453, -7.552, 8.296], [-2.907, -5.034, 8.296], [1.453, -7.552, 8.296], [0.0, -5.034, 8.296], [-1.453, -2.517, 8.296], [0.0, 0.0, 8.296], [-2.908, -13.427, 9.671], [-4.364, -10.913, 9.681], [-5.811, -8.398, 9.676], [-1.452, -10.907, 9.67], [-2.907, -8.387, 9.671], [-4.352, -5.868, 9.677], [-0.001, -8.383, 9.679], [-1.449, -5.868, 9.69], [-2.898, -3.357, 9.68], [1.449, -5.873, 9.69], [0.004, -3.361, 9.69], [1.458, -10.908, 9.671], [-4.366, -15.938, 9.676], [-2.908, -15.099, 11.162], [-4.361, -12.593, 11.186], [-5.813, -10.076, 11.188], [-1.443, -12.581, 11.181], [-2.906, -10.075, 11.183], [-4.354, -7.547, 11.162], [-0.004, -10.063, 11.181], [-1.456, -7.544, 11.187], [-2.896, -5.031, 11.19], [1.451, -7.545, 11.187], [0.004, -5.034, 11.199], [-1.44, -2.515, 11.187], [2.91, -10.072, 11.163], [-2.864, -13.454, 12.372], [-4.329, -10.935, 12.414], [-5.797, -8.389, 12.411], [-1.45, -10.905, 12.402], [-2.948, -8.403, 12.373], [-4.361, -5.858, 12.412], [-0.034, -8.397, 12.406], [-1.47, -5.874, 12.45], [-2.89, -3.316, 12.412], [1.47, -5.891, 12.454], [0.015, -3.336, 12.453], [1.466, -10.858, 12.372], [-4.364, -15.949, 12.41], [-5.712, -19.557, 14.301], [-5.984, -15.713, 14.279], [-4.385, -22.657, 14.257], [-2.911, -16.776, 14.134], [-3.93, -12.953, 14.29], [-2.315, -19.962, 14.274], [-7.774, -22.165, 14.292], [-8.719, -18.438, 14.704], [-6.398, -25.343, 14.313], [-5.742, -21.33, 17.599], [-6.716, -17.871, 17.479], [-4.73, -24.677, 17.621], [-3.405, -18.768, 17.582], [-4.177, -15.379, 17.554], [-2.357, -22.151, 17.614], [-8.12, -23.922, 17.555], [-9.054, -20.485, 17.474], [-7.269, -27.227, 17.484], [-6.202, -23.268, 20.448], [-7.171, -19.911, 20.448], [-8.14, -16.555, 20.448], [-3.78, -20.75, 20.448], [-4.749, -17.394, 20.448], [-5.718, -14.038, 20.448], [-1.358, -18.233, 20.448], [-2.327, -14.877, 20.448], [-3.296, -11.52, 20.448], [-5.233, -19.352, 23.309], [-6.202, -15.996, 23.309], [-4.264, -22.708, 23.309], [-2.811, -16.835, 23.309], [-3.78, -13.478, 23.309], [-1.842, -20.191, 23.309], [-7.656, -21.869, 23.309], [-8.625, -18.513, 23.309], [-6.687, -25.226, 23.309]]}, "structure_relaxed_by_DFT": {"cell_angstrom": [[-7.267, -7.552, 0.0], [2.907, -10.069, 0.0], [0.0, 0.0, 28.809]], "elements": ["W", "W", "W", "W", "W", "W", "W", "W", "W", "W", "W", "W", "W", "C", "C", "C", "C", "C", "C", "C", "C", "C", "C", "C", "C", "C", "W", "W", "W", "W", "W", "W", "W", "W", "W", "W", "W", "W", "W", "C", "C", "C", "C", "C", "C", "C", "C", "C", "C", "C", "C", "C", "W", "W", "W", "W", "W", "W", "W", "W", "W", "W", "W", "W", "W", "C", "C", "C", "C", "C", "C", "C", "C", "C", "C", "C", "C", "C", "Pb", "Pb", "Pb", "Pb", "Pb", "Pb", "Pb", "Pb", "Pb", "Pb", "Pb", "Pb", "Pb", "Pb", "Pb", "Pb", "Pb", "Pb", "Pb", "Pb", "Pb", "Pb", "Pb", "Pb", "Pb", "Pb", "Pb", "Pb", "Pb", "Pb", "Pb", "Pb", "Pb", "Pb", "Pb", "Pb"], "positions_angstrom": [[-2.907, -15.104, 5.5], [-4.36, -12.587, 5.5], [-5.814, -10.07, 5.5], [-1.454, -12.587, 5.5], [-2.907, -10.07, 5.5], [-4.36, -7.552, 5.5], [-0.0, -10.07, 5.5], [-1.454, -7.552, 5.5], [-2.907, -5.035, 5.5], [1.453, -7.552, 5.5], [-0.0, -5.035, 5.5], [-1.454, -2.518, 5.5], [-0.0, -0.0, 5.5], [-2.907, -13.426, 6.859], [-4.36, -10.908, 6.859], [-5.814, -8.391, 6.859], [-1.454, -10.908, 6.859], [-2.907, -8.391, 6.859], [-4.36, -5.874, 6.859], [-0.0, -8.391, 6.859], [-1.454, -5.874, 6.859], [-2.907, -3.357, 6.859], [1.453, -5.874, 6.859], [-0.0, -3.357, 6.859], [1.453, -10.908, 6.859], [-4.36, -15.943, 6.859], [-2.907, -15.104, 8.296], [-4.36, -12.586, 8.296], [-5.813, -10.069, 8.296], [-1.453, -12.586, 8.296], [-2.907, -10.069, 8.296], [-4.36, -7.552, 8.296], [0.0, -10.069, 8.296], [-1.453, -7.552, 8.296], [-2.907, -5.034, 8.296], [1.453, -7.552, 8.296], [0.0, -5.034, 8.296], [-1.453, -2.517, 8.296], [0.0, 0.0, 8.296], [-2.908, -13.424, 9.661], [-4.363, -10.915, 9.663], [-5.811, -8.398, 9.66], [-1.454, -10.908, 9.658], [-2.905, -8.391, 9.661], [-4.355, -5.869, 9.659], [-0.004, -8.385, 9.662], [-1.449, -5.87, 9.673], [-2.899, -3.356, 9.662], [1.448, -5.873, 9.672], [0.002, -3.361, 9.672], [1.453, -10.909, 9.66], [-4.366, -15.941, 9.66], [-2.908, -15.101, 11.148], [-4.358, -12.588, 11.163], [-5.812, -10.073, 11.162], [-1.452, -12.581, 11.158], [-2.901, -10.074, 11.159], [-4.356, -7.552, 11.148], [-0.004, -10.072, 11.159], [-1.455, -7.554, 11.162], [-2.904, -5.032, 11.159], [1.449, -7.552, 11.158], [-0.001, -5.036, 11.173], [-1.454, -2.516, 11.161], [2.906, -10.072, 11.148], [-2.877, -13.46, 12.335], [-4.32, -10.916, 12.355], [-5.805, -8.383, 12.368], [-1.451, -10.909, 12.348], [-2.952, -8.399, 12.336], [-4.37, -5.871, 12.365], [-0.025, -8.424, 12.354], [-1.482, -5.878, 12.393], [-2.921, -3.319, 12.351], [1.471, -5.9, 12.392], [0.009, -3.331, 12.389], [1.471, -10.867, 12.334], [-4.357, -15.954, 12.366], [-5.696, -19.578, 14.259], [-5.953, -15.646, 14.205], [-4.349, -22.646, 14.218], [-2.901, -16.774, 14.062], [-3.907, -12.93, 14.262], [-2.301, -19.968, 14.226], [-7.667, -22.238, 14.215], [-8.693, -18.464, 14.653], [-6.329, -25.373, 14.256], [-5.763, -21.265, 17.585], [-6.74, -17.893, 17.416], [-4.8, -24.692, 17.595], [-3.38, -18.77, 17.525], [-4.225, -15.401, 17.527], [-2.303, -22.161, 17.58], [-8.167, -23.894, 17.514], [-9.082, -20.462, 17.41], [-7.231, -27.223, 17.426], [-6.21, -23.261, 20.313], [-7.179, -19.905, 20.313], [-8.148, -16.548, 20.313], [-3.788, -20.744, 20.313], [-4.756, -17.387, 20.313], [-5.725, -14.031, 20.313], [-1.365, -18.226, 20.313], [-2.334, -14.87, 20.313], [-3.303, -11.514, 20.313], [-5.241, -19.345, 23.174], [-6.21, -15.989, 23.174], [-4.272, -22.702, 23.174], [-2.819, -16.828, 23.174], [-3.788, -13.472, 23.174], [-1.85, -20.184, 23.174], [-7.663, -21.862, 23.174], [-8.632, -18.506, 23.174], [-6.694, -25.219, 23.174]]}, "work_of_adhesion_is_capped": "The calculated work to part is larger than the metal's own work of cohesion, so the work of adhesion is the latter. The work to part is the interface's, and a margin of under about 0.1 J/m² doesn't settle which would break first.", "run_times": ["search of a film's placings with PET-MAD (114 atoms): 63 s on 16 vCPUs (AMD EPYC).", "r²SCAN+rVV10 relaxation of a slab, 5 runs (36 to 114 atoms): 49 to 322 s each on 16 vCPUs (AMD EPYC)."]}